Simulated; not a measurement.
{"formula": "Ti5CuSb2", "space_group": "I4/mcm", "property": "surface energy and work function", "of": {"face": "(1 0 0)", "termination": "Ti, with Sb at 0.52 Å beneath it as cut"}, "method": {"name": "r²SCAN on a slab", "program": "dft", "known_error": "In our r²SCAN tests on four faces of Fe and Ni, work functions were 0.25 to 1.0 eV too low, and Fe's mean surface energy matched measurement; other magnets' are untested."}, "notes": ["Those differ slightly, which adds to the error of any difference between the runs, and can by itself fail a check.", "The slab was started in the crystal's magnetic order, and no other was tried at the face.", "The surface stress is rough: in our test on one face of a metal, it went from 0.8 to 1.9 N/m with the mesh and the thickness.", "The moments are sizes, for each element's outermost atoms, however deep those lie. Each is within a sphere whose radius is about 0.4 of its atom's shortest bond, so a change in that bond at the face changes the value by that alone.", "The cut breaks 30.0 Ti–Sb (2.78 to 3.01 Å) and 22.5 Ti–Ti (3.14 to 3.34 Å) bonds per nm², for the two new faces together.", "The slab is bare and stoichiometric. A learned potential (PET-OMat) chose its cut and starting positions, from which r²SCAN relaxed it. A reconstruction may have been missed, and no other thickness was tried.", "The values leave out spin–orbit coupling."], "caution": "The crystal's structure or ground state is in some doubt; see the notes after the results.", "structure": {"cell": {"a": 10.418, "c": 5.123}, "sites": [["Ti", "4b", 0, 0.5, 0.25], ["Ti", "16k", 0.0735, 0.2135, 0], ["Cu", "4a", 0, 0, 0.25], ["Sb", "8h", 0.1641, 0.6641, 0]], "relaxed_in": "r²SCAN", "starting_structure": "a calculated one from the Materials Project", "slab": {"atoms": 32, "thickness_A": 10.4, "surface_cell": {"a": 5.12, "b": 10.42, "gamma": 90.0}}}, "values": {"surface_energy_J_per_m2": 1.38, "work_function_eV": 4.19, "tensile_surface_stress_averaged_over_directions_N_per_m": 1.1, "outer_atoms_move_out_from_slab_middle_A": {"Ti": -0.4}, "moment_within_spheres_of_topmost_atoms_μB": {"Ti": 0.62}, "their_moment_within_spheres_in_the_crystal_μB": {"Ti": 0.37}}, "ground_state": {"method": "r²SCAN", "program": "dft", "energy_above_hull_meV_per_atom": 17, "magnetic_order": "antiferromagnetic"}, "notes_on_the_results": {"notes": ["The remaining notes are on the crystal's structure and ground state.", "DFT often gives a metal weak moments that the real one lacks, so this one's may not be real."]}, "run_times": {"this_property": ["The learned potential PET-OMat, first guess at the structure, which DFT may not use (32 atoms): 9 s on 4 vCPUs (AMD EPYC).", "The learned potential PET-OMat, screening and relaxations of candidate slabs, 3 runs (at most 96 atoms): from 58 s (1 face) to 1.9 min (7 faces) on 16 vCPUs, summing to 4.1 min.", "r²SCAN relaxation in a fixed cell (32 atoms, 32 k-points, spin-polarised, cell with vacuum, 5 steps): 2.7 min on 16 vCPUs (AMD EPYC).", "r²SCAN relaxation in a fixed cell (64 atoms, 24 k-points, spin-polarised, cell with vacuum, 6 steps): 14 s on one H100 GPU.", "r²SCAN single point, 3 runs (spin-polarised): from 91 s (32 atoms, 66 k-points, cell with vacuum) to 4.7 min (64 atoms, 44 k-points, cell with vacuum) on 16 vCPUs, summing to 11 min.", "r²SCAN single point, 2 runs (32 atoms, spin-polarised): 7 s (462 k-points) and 8 s (396 k-points) on one H100 GPU.", "r²SCAN relaxation in a fixed cell (64 atoms, 24 k-points, spin-polarised, cell with vacuum, 6 steps): 5.2 min on one H100 GPU.", "r²SCAN single point (64 atoms, 44 k-points, spin-polarised, cell with vacuum): 74 min on 32 vCPUs (Intel Xeon).", "r²SCAN relaxation in a fixed cell (96 atoms, 16 k-points, spin-polarised, cell with vacuum, 6 steps): 13 min on 16 vCPUs (AMD EPYC).", "r²SCAN single point (96 atoms, 30 k-points, spin-polarised, cell with vacuum): 12 min on 16 vCPUs (AMD EPYC).", "Together these used 51 vCPU-hours and 5.6 min of an H100.", "These runs were for 4 cuts of its faces together."]}}